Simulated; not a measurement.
{"formula": "Ca3MoO6", "space_group": "R-3", "property": "lattice thermal conductivity", "of": {"temperature_K": 600}, "method": {"name": "the phonons' Boltzmann equation with three-phonon, four-phonon and isotope scattering, and wave-like tunnelling between branches, on forces from r²SCAN", "program": "The DFT code, phono3py 4.13 and FourPhonon 1.3, with our own scripts for the force constants", "known_error": "In our test of r²SCAN near 300 K on 7 crystals with such strongly damped phonons, it was typically a factor of 1.4 from the measured value, and mostly too low."}, "notes": ["The crystal is taken as perfectly ordered, and any mixing of its elements on one kind of site, as in a solid solution, would usually lower the conductivity, and greatly if their masses differ widely.", "The conductivity is a mean over directions, for the perfect lattice as it is at 0 K, whether or not that survives to this temperature.", "The force constants were fitted to the forces in 70 randomly displaced supercells, with Born charges found by perturbation theory with r²SCAN.", "The strongest bonds set the cubic forces' share, which says little of a loosely held atom.", "The carriers' medians are weighted by the heat that each mode carries, and that of the free path needn't be the product of the other two. These medians follow whichever modes still carry the heat, so more scattering can raise them.", "Branches are counted from the lowest at each wavevector.", "The phonons' mesh has 375 wavevectors, and a listed mode's share of the heat is that of all its equivalent wavevectors together. The modes nearest Γ also stand for the longer waves that the mesh misses, so their shares, and those of the lowest frequencies, depend on the mesh.", "Tunnelling between branches is in the conductivity, and is left out of the shares of the heat and of the medians. Tunnelling isn't calculated again for any figure in grains, with one isotope or without four-phonon scattering.", "The grains' walls are taken to scatter every phonon.", "Wavevectors q are in the reciprocal axes of the conventional cell.", "The remaining notes are on the crystal's structure and ground state.", "The gap in r²SCAN is typically 20 to 30% too narrow, by our tests."], "caution": "Some of these results are doubtful; see the notes after them.", "values": {"conductivity_W_per_m_K": 3.4, "conductivity_by_axis_W_per_m_K": {"a": 3.5, "b": 3.5, "c": 3.1}, "isotopically_pure_conductivity_W_per_m_K": 3.4, "conductivity_in_100_nm_grains_W_per_m_K": 2.7, "lattice_thermal_diffusivity_mm2_per_s": 1.2, "isochoric_heat_capacity_MJ_per_m3_K": 2.8, "heat_carriers": {"median_free_path_nm": 22, "median_speed_km_per_s": 3.4, "median_lifetime_ps": 5.9, "percent_of_heat_capacity_that_carries_half_the_heat": 0.53}, "frequency_below_which_heat_is_carried_cm-1": {"50%": 69, "90%": 174}, "percent_of_heat_by_frequency_cm-1": {"0 to 50": 30, "50 to 100": 46, "100 to 150": 12, "150 to 200": 4, "200 to 250": 3, "250 to 300": 1, "over 300": 4}, "percent_of_heat_by_branch": {"1": 26, "2": 29, "3": 25, "4": 4, "5": 2, "6": 2, "7 to 60": 13}, "modes_that_carry_the_most_heat": [{"branch": 3, "at": "q = (1/5, 0, 0)", "equivalent_wavevectors": 6, "frequency_cm-1": 59, "speed_km_per_s": 7.0, "lifetime_ps": 8.8, "percent_of_heat": 7.5}, {"branch": 2, "at": "q = (1/5, 0, 0)", "equivalent_wavevectors": 6, "frequency_cm-1": 34, "speed_km_per_s": 4.1, "lifetime_ps": 17, "percent_of_heat": 5.0}, {"branch": 3, "at": "q = (0, 1/5, 1/5)", "equivalent_wavevectors": 6, "frequency_cm-1": 71, "speed_km_per_s": 6.7, "lifetime_ps": 7.0, "percent_of_heat": 4.4}, {"branch": 1, "at": "q = (1/5, 0, 0)", "equivalent_wavevectors": 6, "frequency_cm-1": 26, "speed_km_per_s": 3.2, "lifetime_ps": 22, "percent_of_heat": 3.8}, {"branch": 3, "at": "q = (1/5, 0, 1/5)", "equivalent_wavevectors": 6, "frequency_cm-1": 70, "speed_km_per_s": 6.6, "lifetime_ps": 5.9, "percent_of_heat": 3.6}, {"branch": 2, "at": "q = (1/5, 0, 1/5)", "equivalent_wavevectors": 6, "frequency_cm-1": 40, "speed_km_per_s": 4.0, "lifetime_ps": 13, "percent_of_heat": 2.8}, {"branch": 2, "at": "q = (0, 0, 1/5)", "equivalent_wavevectors": 2, "frequency_cm-1": 22, "speed_km_per_s": 3.5, "lifetime_ps": 46, "percent_of_heat": 2.4}, {"branch": 1, "at": "q = (0, 0, 1/5)", "equivalent_wavevectors": 2, "frequency_cm-1": 22, "speed_km_per_s": 3.5, "lifetime_ps": 46, "percent_of_heat": 2.4}], "heat_capacity_weighted_anharmonic_linewidth_percent_of_frequency": 4.5, "cubic_forces_at_classical_thermal_displacements_percent_of_harmonic": 23, "four_phonon_percent_of_heat_carrying_phonons_scattering": 7, "tunnelling_percent_of_conductivity": 20}, "structure": {"cell": {"a": 9.346, "c": 10.939}, "sites": [["Ca", "18f", 0.0422, 0.2699, 0.2047], ["Mo", "3a", 0, 0, 0], ["Mo", "3b", 0, 0, 0.5], ["O", "18f", 0.0264, 0.1776, 0.8962], ["O", "18f", 0.027, 0.1851, 0.4037]], "relaxed_in": "r²SCAN", "starting_structure": "a calculated one from the Alexandria database"}, "ground_state": {"method": "r²SCAN", "program": "dft", "energy_above_hull_meV_per_atom": 0, "magnetic_order": "none"}, "notes_on_the_results": {"notes": ["The conductivity would be 6% higher without four-phonon scattering, and unchanged in the relaxation-time approximation.", "Our own correction for the longest sound waves, which phono3py's mesh samples poorly, gives 13% of the conductivity.", "At 600 K its phonons are strongly damped. Heat then also shifts their frequencies, which is left out, and can change the value by a third or more.", "A separate calculation of its harmonic spectrum, by frozen waves, found no imaginary mode at its own wavevectors."]}, "run_times": {"this_property": ["Drawing of randomly displaced supercells: 2 s on 4 vCPUs (Intel Xeon).", "r²SCAN single point, 68 runs: from 8 s (60 atoms, 2×2×2 k-mesh) to 31 s (100 atoms, 4 k-points) on 16 vCPUs, summing to 16 min.", "r²SCAN single point, 6 runs (60 atoms, 4 k-points): 13 to 19 s each on 4 vCPUs (AMD EPYC), summing to 1.7 min.", "r²SCAN DFPT permittivity and Born charges with their ground state (20 atoms, 54 k-points, 54-point k-mesh for the density and further k-points of its own for the field's response): 13 s on 16 vCPUs (AMD EPYC).", "phono3py and FourPhonon, phonon Boltzmann transport with three-phonon scattering and randomly sampled four-phonon processes, after a fit of force constants to given forces (20 atoms, 375 three-phonon q-points): 6.8 min on 16 vCPUs (AMD EPYC).", "Together these used 6.2 vCPU-hours."]}}